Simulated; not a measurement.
{"formula": "Fr2CuMnCl6", "space_group": "I4/mmm", "property": "effective masses", "method": {"name": "r²SCAN+U+rVV10 without spin–orbit coupling or phonons, as the bare bands' conductivity masses, averaged over each edge's carriers at 300 K", "program": "The DFT code and BoltzTraP2 26.3.1", "known_error": "We have no test on magnets, whose masses depend strongly on the functional and the U."}, "notes": ["A carrier's mass is the harmonic mean over directions.", "The distance to the next band is the least at one k-point, among the states within 0.1 eV of the edge.", "A density-of-states mass is that of one band with both spins which would hold as many carriers.", "The moments are held in their order, which a real crystal may have lost at 300 K. Another order, even of nearly the same energy, can halve or double a heavy mass.", "Values are capped at 50 mₑ. A heavier mass is only rough, and the interpolation's noise can make it far too light.", "These masses can depend strongly on the U, and with the same U two codes differed by a quarter in one of our tests. Real carriers in such a crystal may hop as small polarons, which are left out.", "Coordinates of k are in the reciprocal axes of the conventional cell.", "The remaining notes are on the crystal's structure and ground state.", "Nearly all the compounds of Fr from which the hull is built are copies of like elements' compounds, so a missing competing phase is likelier than usual.", "r²SCAN binds monovalent Cu in halides too weakly against divalent Cu and the metal, by 0.3 to 0.5 eV for each Cu atom in our tests against measurement. So it makes the real CuCl, CuBr and CuI unstable, and halides with less Cu too stable.", "r²SCAN+U+rVV10 can choose the wrong magnetic order, or give one to a crystal that really has none."], "caution": "Some of these results are doubtful; see the notes after them.", "structure": {"cell": {"a": 7.013, "c": 10.758}, "sites": [["Fr", "4d", 0, 0.5, 0.25], ["Cu", "2a", 0, 0, 0], ["Mn", "2b", 0, 0, 0.5], ["Cl", "4e", 0, 0, 0.2796], ["Cl", "8h", 0.234, 0.234, 0]], "relaxed_in": "r²SCAN+U+rVV10 (U = 1.7 eV on Mn)", "starting_structure": "a guess, made by putting other elements into another crystal's structure, with its cell estimated from like compounds, by learned potentials and a fit to DFT's volumes"}, "values": {"electron_mass_mₑ": 1.0, "electron_masses_by_direction_mₑ": {"in the ab plane": 0.69, "along c": "over 50"}, "electron_density_of_states_mass_mₑ": 2.9, "effective_density_of_conduction_states_at_300_K_per_cm3": 1.3e+20, "conduction_bottom_at": "zone-boundary point k = (0.5, 0, 0.5)", "distance_to_the_next_conduction_band_of_its_spin_eV": 3.7, "distance_to_the_conduction_bottom_of_the_other_spin_eV": 3.0, "hole_mass_mₑ": 0.96, "hole_masses_by_direction_mₑ": {"in the ab plane": 1.7, "along c": 0.52}, "hole_density_of_states_mass_mₑ": 1.6, "effective_density_of_valence_states_at_300_K_per_cm3": 5.2e+19, "valence_top_at": "near k = (0.22, 0, 0)", "distance_to_the_next_valence_band_of_its_spin_eV": 0.71, "distance_to_the_valence_top_of_the_other_spin_eV": 0.55}, "ground_state": {"method": "r²SCAN+U+rVV10", "program": "dft", "energy_above_hull_meV_per_atom": 17, "magnetic_order": "ferrimagnetic"}, "notes_on_the_results": {"notes": ["Electrons, whose edge lies at the zone-boundary point k = (0.5, 0, 0.5): 0.69 mₑ in the ab plane and 110 along c, with a harmonic mean of 1.03. Their density-of-states mass, that of one band with both spins which would hold as many carriers as all their valleys do, is 2.92 mₑ. At the edge's own wavevector, the next band of its spin lies 4.64 eV higher. Among the states within 0.1 eV of the edge, that vertical distance falls to about 3.70 eV. The other spin's edge lies about 3.00 eV higher.", "The gap of these bands, 0.60 eV, is well under HSE06's, 1.80, but HSE06 can overstate the gaps of such compounds, so either may be the nearer.", "The remaining notes are on the crystal's structure and ground state.", "The crystal's relaxation moved far from the starting structure.", "The gap depends on the magnetic order: on the k-points of the final runs in r²SCAN+U+rVV10, an order with opposed spins at +3.6 meV per Mn has a gap about 0.3 eV wider than the given order's.", "The crystal has moments on Cu, which has no U, and in our tests on such compounds the gap in r²SCAN+U+rVV10 was typically a third of HSE06's."]}, "run_times": {"this_property": ["r²SCAN+U+rVV10 single point with band energies, 6 runs (10 atoms, 144 k-points, spin-polarised): from 29 s (bands at 2 k-points) to 62 s (bands at 320 k-points) on 16 vCPUs, summing to 3.9 min.", "BoltzTraP2, band interpolation and Boltzmann transport (10 atoms, 2 bands, 529 irreducible k-points): 3 s on 4 vCPUs (AMD EPYC).", "Together these used 63 vCPU-minutes."]}}